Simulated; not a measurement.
{"formula": "BaAgScTe3", "space_group": "P2_1/m", "property": "electric field gradients and quadrupole couplings", "method": {"name": "r²SCAN+rVV10", "program": "dft", "known_error": "In our tests on 74 crystals, 83 quadrupole couplings of various elements lay typically 10% from the measured ones, and within 25% four times in five, though small ones can be far off."}, "notes": ["The gradients are for atoms at rest. Vzz is the tensor's principal value of largest size. A coupling is the size of eQVzz/h, for the isotope's tabulated quadrupole moment Q (Stone, IAEA, INDC(NDS)-0833, 2021). A site's number counts its element's sites in the structure's order.", "Spin–orbit coupling is left out, which can move the gradients at and beside Te. In our tests it moved some heavy elements' by next to nothing, and Bi's in Bi₂Se₃ by over half.", "The remaining notes are on the crystal's structure and ground state.", "r²SCAN+rVV10 puts Cu's and Ag's filled d levels too high, so such a compound's gap is typically 0.6 to 1.1 eV too narrow, and can close.", "With spin–orbit coupling a gap in r²SCAN+rVV10 is usually too narrow, so it needn't be nearer the real one than the gap without."], "caution": "Some of these results are doubtful; see the notes after them.", "values": {"sites": {"Ag": {"Vzz_1e21_V_per_m2": 0.95, "asymmetry": 0.15}, "Ba": {"Vzz_1e21_V_per_m2": 3.13, "asymmetry": 0.53, "isotope": "137Ba", "quadrupole_coupling_size_MHz": 17.9, "highest_NQR_line_MHz": 9.34}, "Sc": {"Vzz_1e21_V_per_m2": -1.17, "asymmetry": 0.51, "Vzz_axis": "at 14° to its shortest bond (to Te)", "isotope": "45Sc", "quadrupole_coupling_size_MHz": 6.21, "highest_NQR_line_MHz": 1.29}, "Te1": {"Vzz_1e21_V_per_m2": 10.1, "asymmetry": 0.77}, "Te2": {"Vzz_1e21_V_per_m2": 4.1, "asymmetry": 0.83}, "Te3": {"Vzz_1e21_V_per_m2": 19.6, "asymmetry": 0.4}}}, "structure": {"cell": {"a": 8.789, "b": 4.396, "c": 10.037, "beta": 106.37}, "sites": [["Ag", "2e", 0.0779, 0.25, 0.0875], ["Ba", "2e", 0.2126, 0.25, 0.7603], ["Sc", "2e", 0.6805, 0.25, 0.6571], ["Te", "2e", 0.104, 0.25, 0.3727], ["Te", "2e", 0.549, 0.25, 0.3536], ["Te", "2e", 0.735, 0.25, 0.9583]], "relaxed_in": "r²SCAN+rVV10", "starting_structure": "a calculated one from the Alexandria database"}, "ground_state": {"method": "r²SCAN+rVV10", "program": "dft", "energy_above_hull_meV_per_atom": 0, "magnetic_order": "none"}, "notes_on_the_results": {"notes": ["Where the asymmetry is near 1, Vzz's sign and axis say little."]}, "run_times": {"this_property": ["r²SCAN+rVV10 single point with electric field gradients (12 atoms, 120 k-points): 12 s on 16 vCPUs (AMD EPYC)."]}}